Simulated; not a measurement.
{"formula": "Ti3CrIn2C2", "space_group": "P3m1", "property": "orbital make-up of the electronic states", "method": {"name": "r²SCAN, with Löwdin's projections of the states", "program": "our DFT code", "known_error": "In our tests on 61 crystals, our DFT code and VASP agreed within 0.05 eV on a centre and 1 point on a share nine times in ten, but another choice of orbitals often changes a share by 10 to 60% of itself, and typically moves a centre by 0.1 eV, or by 0.3 for an early metal's d and 0.7 for a metal's p."}, "notes": ["Our DFT code projects the states on free atoms' orbitals, made orthogonal by Löwdin's method, and our own script averages over energy, so counts and shares are approximate.", "A shell's centre is the mean energy of the middle 80% of its filled states, over all its element's atoms, and its marks are the means around their 10% and 90% points. Its count includes its share of the bonds, so a formally empty shell has one too.", "Energies are from the Fermi level, and states are counted down to −17 eV. A shell may have gaps between its marks, so its centre is a mean and needn't be a level. Weight in a distant band can pull a mark far out, and the centre too.", "Densities of states are of both spins, and are converged to about 5%, except beside narrow peaks and in dips. Those at the Fermi level are averaged over about 0.1 eV, so beside a steep edge they take in its tail.", "The rest of the states lies in shells that aren't named, such as most elements' outer s, or in no orbital, as between the atoms. Most metals' empty p shells aren't projected on, so their neighbours' counts and shares take in part of that weight.", "These states are calculated without spin–orbit coupling, which would split In 5p.", "The remaining notes are on the crystal's structure and ground state.", "r²SCAN puts the magnetic metals Cr, Fe and Co too low in energy beside many of their compounds, so one that has been made can seem unstable, most of all where that element is among its competing phases.", "r²SCAN can give a metal moments that are too large, or that the real one lacks, and can choose the wrong order."], "caution": "The crystal's structure or ground state is in some doubt; see the notes after the results.", "values": {"filled_shells": {"Ti 3d": {"electrons_per_atom": 2.8, "centre_eV": -2.31, "lower_mark_eV": -6.4, "upper_mark_eV": -0.5}, "Cr 3d": {"electrons_per_atom": 5.0, "centre_eV": -2.25, "lower_mark_eV": -5.5, "upper_mark_eV": -0.5}, "In 5s": {"electrons_per_atom": 1.2, "centre_eV": -5.54, "lower_mark_eV": -8.7, "upper_mark_eV": -2.0}, "In 5p": {"electrons_per_atom": 2.3, "centre_eV": -2.97, "lower_mark_eV": null, "upper_mark_eV": -0.9}, "C 2p": {"electrons_per_atom": 3.4, "centre_eV": -3.74, "lower_mark_eV": -5.1, "upper_mark_eV": -2.4}}, "states_at_the_fermi_level_per_eV_per_atom": 0.29, "mean_states_per_eV_per_atom_in_ranges_from_the_fermi_level": {"−1.5 to 0 eV": 0.65, "−0.3 to 0 eV": 0.37, "0 to 0.3 eV": 0.3, "0 to 1.5 eV": 0.55}, "shares_at_the_fermi_level_percent": {"Ti 3d": 59, "Cr 3d": 18, "In 5p": 12, "C 2p": 3, "In 5s": 3, "the rest": 4}, "states_at_the_fermi_level_per_eV_per_atom_of_its_element": {"Ti 3d": 0.46, "Cr 3d": 0.43, "In 5s": 0.034, "In 5p": 0.14, "C 2p": 0.039}}, "structure": {"cell": {"a": 3.117, "c": 13.912}, "sites": [["Ti", "1a", 0, 0, 0], ["Ti", "1a", 0, 0, 0.3483], ["Ti", "1b", "1/3", "2/3", 0.5084], ["Cr", "1b", "1/3", "2/3", 0.8507], ["In", "1a", 0, 0, 0.6832], ["In", "1b", "1/3", "2/3", 0.174], ["C", "1c", "2/3", "1/3", 0.4282], ["C", "1c", "2/3", "1/3", 0.9176]], "relaxed_in": "r²SCAN", "starting_structure": "a calculated one from the Open Quantum Materials Database"}, "ground_state": {"method": "r²SCAN", "program": "our DFT code", "energy_above_hull_meV_per_atom": 70, "magnetic_order": "ferromagnetic", "kind_of_order_is_decided_in_this_method": false}, "notes_on_the_results": {"notes": ["Part of In 5p lies far down, among the s bands, which pull its lower mark down to −7.3 eV, so that isn't given as a value.", "Within 1.5 eV of the Fermi level the density of states, per eV and atom and averaged over about 0.1 eV, is highest (0.97) at −1.45 eV. It stays above half of that from −1.68 to −0.28 eV, which reaches beyond those 1.5 eV. Within 1.5 eV of the Fermi level it is lowest (0.29) at the Fermi level.", "The remaining notes are on the crystal's structure and ground state.", "The magnetic order is undecided, since the lowest states are too close to rank with confidence."]}, "run_times": {"this_property": ["Our DFT code, r²SCAN single point with density of states (8 atoms, 507 k-points, 2,880-point k-mesh for the density of states, spin-polarised): 79 s on 16 vCPUs (Intel Xeon)."]}}